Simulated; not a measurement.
{"formula": "VTeO4", "space_group": "P2_1/c", "property": "magnetic ordering temperature, exchange couplings and magnons", "method": {"name": "r²SCAN+U+rVV10 (U = 1 eV on V) fit to collinear orders' energies, with a classical Monte Carlo", "program": "The DFT code and UppASD 6.0.2", "known_error": "On oxides and fluorides with a U it was mostly too low, and came within a quarter of the measured ordering temperature for 7 of 9 in our first test but only 1 of 11 in a second, where it gave 0.1 to 2 times the measured one, and it was far too high for a ferromagnetic iodide."}, "notes": ["These values belong to the calculated collinear order, which may well not be the real one, and another order would have others.", "The couplings are from the energies of collinear orders, with the relaxed crystal held. 19 runs were made, in cells of up to 48 atoms. The k-meshes have 18 to 36 points.", "The model leaves out anisotropy, which can hold a collinear order against a small gain.", "The Curie–Weiss temperature is much rougher than an ordering temperature, and can have the wrong sign where couplings compete.", "A coupling's neighbours are the number of such pairs that an atom of its first site has, on average.", "With the same couplings, quantum spins S would have mean-field and Curie–Weiss temperatures (S + 1)/S times as large as these classical ones.", "With a U the couplings and magnons may still be too strong. Classical spins order too low, which can hide that in the temperature.", "The values leave out spin–orbit coupling.", "The remaining notes are on the crystal's structure and ground state.", "A real form can lie above another if it is made at high pressure or temperature. DFT can also misrank two forms, as r²SCAN puts rutile above anatase, and hcp Co above bcc.", "r²SCAN+U+rVV10 can choose the wrong magnetic order, or give one to a crystal that really has none.", "A U can give moments to a compound with one d electron that really has none, as it does the metal SrVO₃, and VO₂, whose ions really pair."], "caution": "The crystal's structure or ground state is in some doubt; see the notes after the results.", "structure": {"cell": {"a": 4.27, "b": 13.406, "c": 5.423, "beta": 91.14}, "sites": [["V", "4e", 0.1684, 0.1597, 0.1642], ["Te", "4e", 0.4538, 0.6096, 0.8558], ["O", "4e", 0.2118, 0.6638, 0.3266], ["O", "4e", 0.2465, 0.0797, 0.8762], ["O", "4e", 0.2939, 0.2223, 0.4835], ["O", "4e", 0.3169, 0.0466, 0.3704]], "relaxed_in": "r²SCAN+U+rVV10 (U = 1 eV on V)", "starting_structure": "a measured one from the Crystallography Open Database"}, "values": {"curie_temperature_K": null, "mean_field_temperature_K": null, "curie_weiss_temperature_K": 17, "model_keeps_the_order": false, "magnon_bandwidth_meV": null, "mean_spins_with_what_they_induce_μB": {"V": 1.0}, "chief_couplings": [{"pair": "V–V", "distance_Å": 3.64, "neighbours": 2, "J_meV": 2.52}, {"pair": "V–V", "distance_Å": 4.27, "neighbours": 2, "J_meV": 0.08}, {"pair": "V–V", "distance_Å": 5.42, "neighbours": 2, "J_meV": -0.86}, {"pair": "V–V", "distance_Å": 5.45, "neighbours": 1, "J_meV": -0.1}, {"pair": "V–V", "distance_Å": 5.57, "neighbours": 2, "J_meV": 0.28}, {"pair": "V–V", "distance_Å": 5.82, "neighbours": 1, "J_meV": 0.02}, {"pair": "V–V", "distance_Å": 6.26, "neighbours": 1, "J_meV": 0.14}, {"pair": "V–V", "distance_Å": 6.84, "neighbours": 2, "J_meV": 0.15}, {"pair": "V–V", "distance_Å": 6.92, "neighbours": 2, "J_meV": 0.04}, {"pair": "V–V", "distance_Å": 7.33, "neighbours": 2, "J_meV": -0.03}]}, "ground_state": {"method": "r²SCAN+U+rVV10", "program": "dft", "energy_above_hull_meV_per_atom": 15, "magnetic_order": "ferromagnetic", "kind_of_order_is_decided_in_this_method": false}, "notes_on_the_results": {"notes": ["They are fitted to E = −Σ J e·e over pairs of unit vectors, so a positive J favours parallel spins. There are 11 couplings, out to 7.3 Å, which take in those of longer bonds. Of the couplings, 1 is too small to tell from none, and taken as none. The fit has no separate term for 2 bonds within that reach. The fit misses the energies by 0.01 meV per spin, where those energies span 5.7 meV per spin.", "All of one atom's couplings add up to: V +4.40 meV.", "Cooled in UppASD, the model ends in a spiral with a period of about 19 Å, 0.15 meV per spin below this order. That gain is 6.4% of the cooled state's energy. In that state the V–V pairs at 3.64 Å that are parallel in this order have a mean cosine of +0.75, and the V–V pairs at 5.42 Å that are parallel in this order have a mean cosine of +0.12.", "In a classical Monte Carlo (UppASD) the cooled state orders at 6.0 K, against 18 K in mean field. Since that state isn't the collinear order that was calculated, neither of its temperatures is given as a value.", "The remaining notes are on the crystal's structure and ground state.", "The crystal lies 15 meV per atom above another structure of this formula, one from the Materials Project in space group P2_1/c too but with its atoms arranged differently.", "The magnetic order is undecided, since the lowest states are too close to rank with confidence.", "The gap depends on the order: in r²SCAN+U+rVV10 and on the same k-points, another state, with opposed spins and no net moment, has a gap that is 0.13 eV wider."]}, "run_times": {"this_property": ["r²SCAN+U+rVV10 single point, 19 runs (spin-polarised): from 10 s (24 atoms, 36 k-points) to 27 s (48 atoms, 20 k-points) on 16 vCPUs (AMD EPYC), summing to 5.7 min.", "UppASD, classical Heisenberg Monte Carlo temperature scan with the model's ground state (4 spins and 34 couplings per cell, supercells of some thousands of spins): 28 s on 16 vCPUs (Intel Xeon).", "Together these used 98 vCPU-minutes."]}}